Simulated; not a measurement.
{"step": "SiF2CH3* → CH3* + SiF2*", "face": "NbSi₂(10-12)", "about": "Part of a network of reactions for the thermal atomic layer deposition of NbSi2 on itself. The slab was cut from the crystal at rev-vdW-DF2's lattice (a = 4.810, c = 6.607 Å), and is 7.6 Å thick, with its lowest 52% of atoms held and Si outermost. In rev-vdW-DF2 it had the lowest surface energy, by only 1 to 3%, of 24 endings of 6 low-index faces that aren't polar, each in its smallest cell, at chemical potentials midway between those of the film's equilibria with its two neighbouring solids. In rev-vdW-DF2's tests of this slab with Cl, CO and an adatom, a finer k-mesh than the energies' moved an energy of adsorption by up to 0.006 eV (0.5%), a wider cell (where the site was the same) by 0.01 eV (1.0%), and more held layers by 0.03 eV (2.5%), where the percentages are of those energies' mean size.", "method": "Plane-wave PAW DFT in our DFT code. rev-vdW-DF2 made the structures and vibrations, from starts that learned potentials proposed, and r²SCAN+rVV10, optB88-vdW and RPBE are single points on those structures. optB88-vdW is close kin to rev-vdW-DF2, so their agreement shows little, and RPBE has no dispersion, so it binds large fragments too weakly. A star marks what is adsorbed. Each fragment is alone in its cell on a clean face, where a film that grows is crowded and rough. Energies are electronic, with no zero-point energy unless they say so. The slab is Nb27Si60, with its lowest 45 atoms held, in a cell of 1.53 nm² by 25 Å, with a dipole correction. Its k-mesh is 2×2 shifted for structures and 3×3 shifted for energies, which are extrapolated from a Gaussian smearing of 0.2 eV. Each energy had a search for lower electronic states. rev-vdW-DF2's also tested for a magnet, and the other methods have spin only where it found one. Wavenumbers are with the slab held still, so by the reduced mass the stretch of a bond to one of its atoms is too low, by up to about half where that atom is much the lighter. Reactants and products are each at their lowest found, and apart, from runs that aren't among those timed here. Atoms count as bonded within 1.22 times the sum of their covalent radii plus 0.1 Å, and hollows of different stacking aren't told apart.", "search": "The learned potential PET-MAD began 18 scans and 40 guesses with the bonds half made, and refined the lowest, which it also tried at 24 other places. Another learned potential climbed from 32 copies of the lowest tops. DFT tried 4 of the lowest paths, and a lower one may exist. Moves between sites and conformers are taken to be faster than the step. One calculator jumped between all these structures, which is the likely cause of any warning on its trajectory's energy.", "known_errors": ["Against 15 barriers of small molecules on Ru, Rh, Ir and NiAl, derived from measurements (three are those of functionals that match molecular beams, one of them RPBE), the mean absolute error was 0.41 eV (46% of the mean size) in rev-vdW-DF2, 0.50 (55%) in r²SCAN+rVV10, 0.35 (39%) in optB88-vdW and 0.16 (18%) in RPBE. On average rev-vdW-DF2 put the 7 from the gas 0.56 eV (77%) too low, the 5 splittings on the surface 0.29 eV (31%) too low and the 3 recombinations 0.28 eV (22%) too high. In rev-vdW-DF2, 29 differences between them of over 0.2 eV (0.87 on average) were 58% off, and 86% had the right sign. So rev-vdW-DF2 missed our pass mark (0.2 eV and 25%, with differences under 50% off and 85% right in sign). RPBE met it. Trends between faces are barely tested. No measured case had a halogen, a precursor or a large ligand, or was on Mo or a silicide.", "A random 162 steps were searched again on PET-MAD alone, about three times as hard and from another seed. In rev-vdW-DF2 its top was over 0.1 eV lower (about 14% of a typical barrier) in 24, and that much higher in 11. Only 10 of the lower ones were converged saddles that lead to the products, and those were at most 0.5 eV lower.", "As a test of the program alone, VASP made r²SCAN+rVV10 single points on the same structures for 1099 steps of smaller fragments without spin. Its barriers differed from our DFT code's by a mean 0.004 eV (0.6% of their mean size), and by at most 0.03."], "outcome": "The top is a saddle that was converged on DFT's forces, with a negative curvature along its mode. DFT relaxations from its two sides gave the structures before and after it. Those could stop at 0.05 eV/Å, so either may be a shelf and no true minimum.", "top_above_the_reactants_eV": {"rev-vdW-DF2": 0.85, "r²SCAN+rVV10": 0.94, "optB88-vdW": 0.96, "RPBE": 1.02, "range": "0.17 eV, 18% of their mean size (0.11 eV without RPBE)"}, "reaction_energy_eV": {"rev-vdW-DF2": -0.03, "r²SCAN+rVV10": 0.01, "optB88-vdW": 0.09, "RPBE": 0.14, "range": "0.17 eV, of values near zero (0.12 eV without RPBE)", "signs": "too near zero to tell"}, "rates": {"about": "By transition-state theory, at kT/h over the highest in free energy of the top and the two sides, with no tunnelling, diffusion or count of equivalent paths. Where two fragments meet, a constant is per site, and is to be multiplied by both coverages. The adsorbate's atoms vibrate harmonically on a rigid slab, with imaginary modes and those under 50 cm⁻¹ raised to that, which understates the entropy of what is loosely bound.", "°C": [200, 300, 400], "forward": {"rev-vdW-DF2_zero_point_change_to_the_top_eV": -0.04, "rev-vdW-DF2_prefactor_over_the_top_at_300_°C_per_s": "7.2e+11", "log10_rate_constant_per_s": {"rev-vdW-DF2": [3.2, 4.7, 5.8], "r²SCAN+rVV10": [2.2, 3.9, 5.1], "optB88-vdW": [2.0, 3.7, 5.0], "RPBE": [1.3, 3.2, 4.5], "range": [1.9, 1.5, 1.3], "range_without_RPBE": [1.2, 1.0, 0.8]}}, "backward": {"rev-vdW-DF2_zero_point_change_to_the_top_eV": 0.0, "rev-vdW-DF2_prefactor_over_the_top_at_300_°C_per_s": "2.1e+12", "log10_rate_constant_per_s": {"rev-vdW-DF2": [3.0, 4.6, 5.8], "r²SCAN+rVV10": [2.4, 4.2, 5.4], "optB88-vdW": [3.1, 4.7, 5.9], "RPBE": [2.9, 4.6, 5.7], "range": [0.7, 0.5, 0.5], "range_without_RPBE": [0.7, 0.5, 0.5]}}}, "in_rev-vdW-DF2": {"apart": {"SiF2CH3*": "Si to 1 Si", "CH3*": "C to 1 Nb and 1 Si; H to 1 Nb", "SiF2*": "Si to 1 Nb and 1 Si"}, "along_the_path": {"before": {"eV_against_the_top_on_the_structures_mesh": -0.58, "parting_C1–Si5_Å": 1.88, "bonded": "Si to 1 Nb and 1 Si"}, "top": {"eV_against_the_top_on_the_structures_mesh": 0.0, "parting_C1–Si5_Å": 2.07, "bonded": "C to 1 Si; Si to 1 Nb and 1 Si"}, "after": {"eV_against_the_top_on_the_structures_mesh": -0.77, "parting_C1–Si5_Å": 3.55, "bonded": "C to 1 Si; Si to 1 Nb and 1 Si"}}, "at_the_top": {"bonds_to_the_slab_Å": {"C1–Si(s)": [2.32], "Si5–Si(s)": [2.52], "Si5–Nb(s)": [2.62]}, "own_bonds_Å": {"C1–H2": 1.1, "C1–H3": 1.1, "C1–H4": 1.11, "C1–Si5": 2.07, "Si5–F6": 1.63, "Si5–F7": 1.62}, "bader_charge_e": -0.47, "bader_charges_e": {"C1": -0.74, "H2": 0.04, "H3": 0.04, "H4": 0.08, "Si5": 1.85, "F6": -0.88, "F7": -0.86}, "work_function_eV": {"clean": 4.98, "with_it": 5.01}, "d_band_centre_of_the_bonded_atoms_when_clean_eV": 0.61, "largest_move_of_a_slab_atom_Å": 0.08, "wavenumbers_cm-1": "175i 41 81 111 152 173 202 253 302 377 415 633 709 772 822 1207 1361 1380 2887 2947 3044", "structure_Å": "C1 0.00 0.00 1.89; H2 0.34 -1.00 2.19; H3 -1.06 -0.05 1.60; H4 -0.03 0.66 2.78; Si5 1.62 1.14 1.30; F6 1.05 2.56 1.88; F7 2.56 0.62 2.51; Si(s) 0.17 0.00 -0.42; Nb(s) 2.51 1.07 -1.16"}}, "run_times": ["a search for a fragment's poses with the learned potential PET-MAD (94 atoms): 488 s on 16 vCPUs (AMD EPYC).", "a search for a step's saddles with the learned potential PET-MAD (94 atoms): 1,060 s on 16 vCPUs (AMD EPYC).", "rev-vdW-DF2 search for a saddle and its ends in our DFT code, with the learned potential PET-MAD choosing the steps, 2 runs (94 atoms): 483 to 681 s each on 16 vCPUs (AMD EPYC).", "rev-vdW-DF2 relaxation of a slab in our DFT code (87 atoms): 33 s on 16 vCPUs (AMD EPYC).", "rev-vdW-DF2 single point on a slab in our DFT code, with a search for lower electronic states, 3 runs (87 to 94 atoms): 16 to 564 s each on 16 vCPUs (AMD EPYC, Intel Xeon).", "r²SCAN+rVV10 single point on a slab in our DFT code, with a search for lower electronic states, 2 runs (87 to 94 atoms): 89 to 249 s each on 16 vCPUs (AMD EPYC).", "optB88-vdW single point on a slab in our DFT code, with a search for lower electronic states, 2 runs (87 to 94 atoms): 48 to 64 s each on 16 vCPUs (AMD EPYC).", "RPBE single point on a slab in our DFT code, with a search for lower electronic states, 2 runs (87 to 94 atoms): 24 to 105 s each on 16 vCPUs (AMD EPYC, Intel Xeon).", "searches for saddles and their ends with a learned potential, and not DFT (94 atoms): 32 s on one shared H100.", "rev-vdW-DF2 force constants of an adsorbate by finite differences in our DFT code, 2 runs (94 atoms): 217 to 612 s each on 16 vCPUs (AMD EPYC, Intel Xeon)."]}